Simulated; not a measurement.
{"material": "amorphous Si₈₉Ba₁₁ oxide", "nominal_atomic_percent": {"Ba": 3.81, "O": 65.4, "Si": 30.8}, "how_its_cells_were_made": "The learned potential PET-MAD-S 1.6 cooled 6 melts of about 101 atoms (starting temperature 4100 to 4500 K) at 89 to 99 K/ps, with its pressure corrected to DFT's, to 45% of their starting temperature, and then to 300 K in a few ps. VASP, in r²SCAN+rVV10 without spin, then relaxed each glass's atoms and volume at 0 K. Springs kept the hot anions from pairing. So fast a quench leaves more disorder than a real glass has, and the composition may really crystallise or unmix.", "cells": 6, "density": {"method": "The volume that VASP's r²SCAN+rVV10 gave after the learned potential's quench.", "known_error": "It was 4% from the measured density (root mean square) in 45 oxide glasses and dense films.", "g_per_cm3": 2.68}, "thermal_conductivity": {"method": "Calculated by the harmonic theory of Allen and Feldman, in r²SCAN+rVV10 without spin, by our plane-wave PAW DFT code. That relaxed each cell's atoms again at its volume, to 0.003 eV/Å, and found its force constants by perturbation theory, at 500 eV and Γ. They were interpolated to 4×4×4 wavevectors, with the long-ranged forces of the Born charges. A mode's diffusivity sums its couplings to the others by the heat flux, and we gave that sum's delta function a Gaussian's standard deviation of 1.4 to 1.5 meV, which is four spacings of the lower half of the modes. The modes have Bose–Einstein statistics, and the structure is frozen at every temperature. Anharmonicity, the long free paths of sound waves, any electrons' heat and a film's interfaces are left out.", "known_error": "It usually reads low, and it failed its check on films. For about 55 bulk oxide glasses at room temperature, it gave a median 0.8 of the measured value, and 0.65 to 1.1 for eight in ten. About a quarter of those were measured as diffusivities, which we multiplied by our own heat capacities. For 19 oxide and nitride films the median was 0.8 too, but that range was 0.5 to 1.6, and it predicted the changes between one laboratory's films no better than assuming none. In–Zn and In–Ga–Zn oxides read 0.45 to 0.75, and no oxide of Hf or Zr could be checked. Other temperatures are nearly unchecked, and the cold values can be much lower still, as Si₃N₄'s was at 100 K.", "numerical_tests": "In tests on three to fourteen oxide cells each, other k-points, a higher cutoff or HSE06 moved the value at 300 K by under 2%. Twice the atoms moved Al₂O₃'s by 2%, and SiO₂'s by −1 ± 8%. VASP's force constants, with our own sum, agreed within 3% in two cells.", "at_300_k_w_per_m_k": 0.808, "its_standard_error_over_the_cells": 0.02, "by_cell_at_300_k_w_per_m_k": {"1": 0.731, "2": 0.836, "3": 0.854, "4": 0.819, "5": 0.804, "6": 0.805}, "thermal_diffusivity_at_300_k_mm2_per_s": 0.483, "by_temperature_w_per_m_k": {"100 K": 0.406, "150 K": 0.559, "200 K": 0.668, "250 K": 0.747, "300 K": 0.808, "400 K": 0.893, "500 K": 0.947, "600 K": 0.982}}, "minimum_thermal_conductivity": {"method": "Cahill and Pohl's formula, for comparison, with the speeds of sound from Voigt's averages of VASP's r²SCAN+rVV10 elastic constants. For those a learned potential proposed how the ions follow a strain.", "known_error": "For about 75 oxides and nitrides, the value at 300 K was a median 1.0 times the measured one, and 0.7 to 1.6 for eight in ten. Such cells' Young's moduli average about a fifth under the measured ones, so the speeds are probably a tenth low.", "longitudinal_and_transverse_speeds_km_per_s": [4.78, 2.9], "at_300_k_w_per_m_k": 0.88, "at_high_temperature_w_per_m_k": 0.97}, "thermodynamics": {"method": "Our harmonic sums over the same r²SCAN+rVV10 modes of our DFT code, at constant volume.", "known_error": "They weren't checked against measurements. They leave out anharmonicity, expansion, the glass transition and the configurational entropy.", "heat_capacity_j_per_g_k": {"100 K": 0.241, "150 K": 0.363, "200 K": 0.466, "250 K": 0.552, "300 K": 0.625, "400 K": 0.736, "500 K": 0.812, "600 K": 0.863}, "vibrational_entropy_at_300_k_j_per_k_and_mole_of_atoms": 15.7, "zero_point_energy_mev_per_atom": 99.9}, "vibrations": {"method": "Our sums over the same harmonic r²SCAN+rVV10 modes and Allen–Feldman diffusivities of our DFT code, with the cells pooled. A participation ratio is 1 where all atoms share a mode's energy equally.", "known_error": "They weren't checked against measurements. In four cells of various glasses, VASP's wavenumbers agreed within about 5 cm⁻¹ (root mean square). So small a cell describes the lowest band poorly, and overstates a localised mode's participation ratio.", "columns": ["per cent of the modes", "their mean diffusivity in mm²/s", "per cent of the conductivity at 300 K", "their mean participation ratio at Γ", "per cent of the infrared intensity at Γ, by the Born charges of every cell"], "by_wavenumber_per_cm": {"0 to 100": [8.8, 0.717, 21.2, 0.23, 0.4], "100 to 200": [11.4, 0.666, 24.7, 0.46, 0.8], "200 to 300": [11.5, 0.527, 18.4, 0.46, 1.3], "300 to 400": [12.8, 0.454, 15.7, 0.48, 3.9], "400 to 500": [11.6, 0.348, 9.6, 0.45, 10.7], "500 to 600": [5.0, 0.235, 2.3, 0.37, 2.5], "600 to 700": [5.0, 0.335, 2.7, 0.35, 3.0], "700 to 800": [6.7, 0.288, 2.4, 0.31, 4.6], "800 to 900": [5.7, 0.151, 0.9, 0.22, 5.9], "900 to 1000": [3.6, 0.062, 0.2, 0.09, 15.7], "1000 to 1100": [9.6, 0.179, 1.0, 0.23, 37.7], "1100 to 1200": [6.7, 0.275, 0.8, 0.21, 11.3], "1200 to 1300": [1.6, 0.184, 0.1, 0.07, 2.2]}}, "dielectric_response": {"method": "Perturbation theory in r²SCAN+rVV10 by our DFT code, on a shifted 2×2×2 mesh, with the ions' part from the harmonic modes at Γ. One soft mode can dominate that part in a cell, so these are medians over every cell.", "known_error": "These weren't themselves checked against measurements. In 356 oxide cells both constants were a median 2% above those of a method in VASP, whose static constant erred by about 25% against measured oxides. That one was 1.6 to 1.8 times too high for five of nine films with much La or Zr, and only 0.4 to 0.6 of the four highest measured constants, those of Nb₂O₅, SrTa₂O₆, LaLuO₃ and a bismuth borate.", "electronic_dielectric_constant": 2.33, "static_dielectric_constant": 5.43, "mean_born_charges_e": {"Ba": 2.56, "O": -1.65, "Si": 3.18}}, "run_times": ["r²SCAN+rVV10 relaxation, perturbation theory with a field and Allen–Feldman sums in our DFT code, 6 runs (99 to 101 atoms): 419 to 510 s each on 16 vCPUs (AMD EPYC)."]}